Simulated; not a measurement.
{"formula": "Cs3RbMo2O8", "space_group": "P-3m1", "property": "electric field gradients and quadrupole couplings", "method": {"name": "r²SCAN", "program": "dft", "known_error": "In our tests on 74 crystals, 83 quadrupole couplings of various elements lay typically 10% from the measured ones, and within 25% four times in five, though small ones can be far off."}, "notes": ["The gradients are for atoms at rest. Vzz is the tensor's principal value of largest size. A coupling is the size of eQVzz/h, for the isotope's tabulated quadrupole moment Q (Stone, IAEA, INDC(NDS)-0833, 2021). A site's number counts its element's sites in the structure's order.", "The remaining notes are on the crystal's structure and ground state.", "In a wide-gap oxide of Ti, V, Nb, Ta, Mo or W, the gap in r²SCAN is typically 0 to 15% below the measured edge of absorption, by our tests."], "caution": "Some of these results are doubtful; see the notes after them.", "structure": {"cell": {"a": 6.561, "c": 8.489}, "sites": [["Cs", "1a", 0, 0, 0], ["Cs", "2d", "1/3", "2/3", 0.3341], ["Rb", "1b", 0, 0, 0.5], ["Mo", "2d", "1/3", "2/3", 0.7903], ["O", "2d", "1/3", "2/3", 0.997], ["O", "6i", 0.1872, 0.8128, 0.7163]], "relaxed_in": "r²SCAN", "starting_structure": "a calculated one from the Alexandria database"}, "values": {"sites": {"Cs1": {"Vzz_1e21_V_per_m2": -7.37, "asymmetry": 0.0, "isotope": "133Cs", "quadrupole_coupling_size_MHz": 0.611, "highest_NQR_line_MHz": 0.131}, "Cs2": {"Vzz_1e21_V_per_m2": -2.23, "asymmetry": 0.0, "isotope": "133Cs", "quadrupole_coupling_size_MHz": 0.185, "highest_NQR_line_MHz": 0.04}, "Rb": {"Vzz_1e21_V_per_m2": -5.55, "asymmetry": 0.0, "Vzz_axis": "along c", "isotope": "87Rb", "quadrupole_coupling_size_MHz": 17.9, "highest_NQR_line_MHz": 8.95}, "Mo": {"Vzz_1e21_V_per_m2": -2.96, "asymmetry": 0.0, "isotope": "95Mo", "quadrupole_coupling_size_MHz": 1.57, "highest_NQR_line_MHz": 0.472}, "O1": {"Vzz_1e21_V_per_m2": 0.77, "asymmetry": 0.0, "isotope": "17O", "quadrupole_coupling_size_MHz": 0.477, "highest_NQR_line_MHz": 0.143}, "O2": {"Vzz_1e21_V_per_m2": 1.12, "asymmetry": 0.86, "isotope": "17O", "quadrupole_coupling_size_MHz": 0.696, "highest_NQR_line_MHz": 0.188}}}, "ground_state": {"method": "r²SCAN", "program": "dft", "energy_above_hull_meV_per_atom": 1, "magnetic_order": "none"}, "notes_on_the_results": {"notes": ["Where the asymmetry is near 1, Vzz's sign and axis say little."]}, "run_times": {"this_property": ["r²SCAN single point with electric field gradients (14 atoms, 144 k-points): 17 s on 4 vCPUs (Intel Xeon)."]}}